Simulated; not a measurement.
{"formula": "Ge8Se7S", "space_group": "P-1", "property": "core-level shift in X-ray photoemission", "of": {"line": "Ge 3d", "reference": "germanium, in space group 227"}, "method": {"name": "r²SCAN without spin–orbit coupling, with a core electron taken out of one atom in a supercell of 64 atoms, and the valence electrons relaxed (ΔSCF). Our own script subtracts the reference crystal's result", "program": "VASP 6.6.1, with our DFT code and pydefect 0.10.1 for a charged supercell's images", "known_error": "In our tests on 31 lines of mostly covalent crystals with a gap and no oxygen or halogen, it missed the measured shifts by 0.3 eV on average, usually too high, and by about 0.9 in diamond, AlN and ZnS, while in ionic oxides most shifts were about 1 eV too high."}, "notes": ["The hole leaves the supercell charged. The screening part includes a correction of +0.14 eV for its periodic images, with the electrons' permittivity of 12.0 to 13.1 that our DFT code gives in r²SCAN.", "Counted from the valence band's top, as the known error's measurements of such crystals are too, a shift tells as much of that top as of the atom's charge. Counted from the Fermi level, as most spectra are, the line would lie higher by up to that top's real distance from the conduction band. The top is r²SCAN's, whose error differs between kinds of state, so a small shift between two crystals with unlike tops may be the functional's.", "The reference is counted from its valence band's top, so the shift is higher than it would be from its Fermi level, by up to its gap. The reference's hole is corrected for its periodic images, and that is subtracted with it.", "The sites of Ge are numbered as the structure lists them, and a value without a site is the mean over its atoms.", "A positive shift is a higher binding energy than the reference's. The initial-state part is from the level's depth in the ground state, and the screening part is positive where the hole is screened less well than in the reference. Satellites, vibrations and surfaces are left out.", "The level's depth is from the crystal's own cell, and the screening part from two runs of the supercell with the same settings, with the hole and without. There the hole's atom is a species of its own, and the others may have softer PAW files.", "The reference was calculated at its measured structure."], "caution": "The crystal's structure or ground state is in some doubt; see the notes after the results.", "structure": {"cell": {"a": 8.805, "b": 8.805, "c": 11.539, "alpha": 73.81, "beta": 73.65, "gamma": 62.17}, "sites": [["Ge", "2i", 0.088, 0.2162, 0.1227], ["Ge", "2i", 0.0898, 0.4721, 0.6256], ["Ge", "2i", 0.1533, 0.0244, 0.8768], ["Ge", "2i", 0.1587, 0.7781, 0.3762], ["Ge", "2i", 0.3332, 0.7267, 0.6297], ["Ge", "2i", 0.3495, 0.4641, 0.1214], ["Ge", "2i", 0.4004, 0.2845, 0.8785], ["Ge", "2i", 0.409, 0.0274, 0.3754], ["Se", "2i", 0.0305, 0.5211, 0.1459], ["Se", "2i", 0.1023, 0.0964, 0.3512], ["Se", "2i", 0.1471, 0.1537, 0.6481], ["Se", "2i", 0.2808, 0.7701, 0.1469], ["Se", "2i", 0.358, 0.3437, 0.3496], ["Se", "2i", 0.3936, 0.4076, 0.6505], ["Se", "2i", 0.4698, 0.9778, 0.8529], ["S", "2i", 0.2156, 0.7361, 0.8467]], "relaxed_in": "r²SCAN+rVV10", "starting_structure": "an ordered model of a disordered alloy, made by putting other elements into a structure from the Materials Project or the Crystallography Open Database and relaxing it with the learned potential PET-OMat"}, "values": {"binding_energy_from_the_valence_band_top_eV": 29.81, "binding_energy_shift_eV": 0.45, "initial_state_part_eV": 0.07, "screening_part_eV": 0.38, "binding_energy_from_the_valence_band_top_by_site_eV": {"Ge1": 29.87, "Ge2": 29.78, "Ge3": 29.86, "Ge4": 29.79, "Ge5": 29.83, "Ge6": 29.8, "Ge7": 29.8, "Ge8": 29.78}, "binding_energy_shift_by_site_eV": {"Ge1": 0.51, "Ge2": 0.42, "Ge3": 0.5, "Ge4": 0.43, "Ge5": 0.47, "Ge6": 0.44, "Ge7": 0.44, "Ge8": 0.42}, "initial_state_part_by_site_eV": {"Ge1": 0.11, "Ge2": 0.05, "Ge3": 0.11, "Ge4": 0.06, "Ge5": 0.07, "Ge6": 0.08, "Ge7": 0.07, "Ge8": 0.05}, "screening_part_by_site_eV": {"Ge1": 0.4, "Ge2": 0.37, "Ge3": 0.39, "Ge4": 0.37, "Ge5": 0.4, "Ge6": 0.36, "Ge7": 0.37, "Ge8": 0.37}, "counted_from": "the valence band's top", "reference_counted_from": "the valence band's top"}, "ground_state": {"method": "r²SCAN+rVV10", "program": "our DFT code", "energy_above_hull_meV_per_atom": 30, "magnetic_order": "none"}, "notes_on_the_results": {"notes": ["The remaining notes are on the crystal's structure and ground state.", "At its size, the gap in r²SCAN+rVV10 is typically 20 to 40% too narrow, by our tests, and can be under half the real one."]}, "run_times": {"this_property": ["Our DFT code, r²SCAN DFPT permittivity and Born charges with their ground state (32 atoms, 48 k-points, 100-point k-mesh for the density and further k-points of its own for the field's response): 10 min on 32 vCPUs (AMD EPYC).", "Our DFT code, r²SCAN DFPT permittivity and Born charges with their ground state (2 atoms, 9×9×9 k-mesh, further k-points of its own for the field's response): 6 s on 4 vCPUs (AMD EPYC).", "pydefect, image-charge correction, 2 runs: 2 to 3 s each on 4 vCPUs.", "Its runs, timed or not, include those on its reference."]}}